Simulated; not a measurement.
{"formula": "Ag3TiF8", "space_group": "C222", "property": "Bader charges", "method": {"name": "r²SCAN, with Bader's analysis of the density", "program": "our DFT code", "known_error": "In our tests on over 100 crystals, our DFT code's and VASP's mean charges of an element differed by 0.01 e in the median, and by about 0.3 e at most, in perchlorates, where our DFT code's match a calculation with all the electrons."}, "notes": ["A Bader charge is not an oxidation state: in a salt it's usually smaller, and in an alloy it also counts how the atoms share the space.", "Our own script averages the atoms' charges, and gives any maximum of the density on a bond between two like atoms of a non-metal or metalloid to those atoms.", "Electrons between the atoms, as in an electride, count as an atom's unless the density has a maximum there.", "The remaining notes are on the crystal's structure and ground state.", "Without a U, r²SCAN can turn an insulating oxide or halide with moments into a metal.", "r²SCAN can give a metal moments that are too large, or that the real one lacks, and can choose the wrong order."], "caution": "The crystal's structure or ground state is in some doubt; see the notes after the results.", "values": {"mean_charges_e": {"Ag": 0.99, "Ti": 2.53, "F": -0.69}, "mean_basin_volumes_Å3": {"Ag": 19.8, "Ti": 6.5, "F": 15.3}}, "structure": {"cell": {"a": 5.474, "b": 11.007, "c": 6.851}, "sites": [["Ag", "2a", 0, 0, 0], ["Ag", "4k", 0.25, 0.25, 0.7582], ["Ti", "2d", 0, 0, 0.5], ["F", "4g", 0, 0.1952, 0], ["F", "4h", 0, 0.1745, 0.5], ["F", "8l", 0.235, 0.0158, 0.6943]], "relaxed_in": "r²SCAN", "starting_structure": "a calculated one from the Alexandria database"}, "ground_state": {"method": "r²SCAN", "program": "our DFT code", "energy_above_hull_meV_per_atom": 73, "magnetic_order": "ferromagnetic", "kind_of_order_is_decided_in_this_method": false}, "notes_on_the_results": {"notes": ["The basins leave out 9% of the cell, where the density is under 0.001 electrons per bohr³.", "The remaining notes are on the crystal's structure and ground state.", "The magnetic order is undecided, since the lowest states are too close to rank with confidence.", "The ground state's Fermi level lies about 0.4 eV below a gap of about 1.9 eV, with 1 hole between them for every 12 atoms."]}, "run_times": {"this_property": ["Our DFT code, r²SCAN single point with Bader charges (12 atoms, 480 k-points, spin-polarised): 37 s on 16 vCPUs (AMD EPYC)."]}}